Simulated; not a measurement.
{"formula": "Cu2CdGeSe4", "space_group": "I-42m", "property": "a calculation that gave no result", "of": {"calculation": "band gap's change with temperature"}, "method": {"name": "the non-adiabatic theory of Allen, Heine and Cardona, with r²SCAN's electrons and harmonic phonons from displaced atoms in a supercell", "program": "dft"}, "notes": ["The remaining notes are on the crystal's structure and ground state.", "r²SCAN puts Cu's and Ag's filled d levels too high, so such a compound's gap is typically 0.6 to 1.1 eV too narrow, and can close."], "caution": "The crystal's structure or ground state is in some doubt; see the notes after the results.", "structure": {"cell": {"a": 5.774, "c": 11.083}, "sites": [["Cu", "4d", 0, 0.5, 0.25], ["Cd", "2a", 0, 0, 0], ["Ge", "2b", 0, 0, 0.5], ["Se", "8i", 0.2306, 0.2306, 0.3647]], "relaxed_in": "r²SCAN", "starting_structure": "a calculated one from the Materials Project"}, "ground_state": {"method": "r²SCAN", "program": "dft", "energy_above_hull_meV_per_atom": 3, "magnetic_order": "none"}, "notes_on_the_results": {"notes": ["The long polar waves need the crystal's Born charges, which couldn't be had. The response to a field didn't converge with the k-points.", "The remaining notes are on the crystal's structure and ground state.", "Learned potentials relaxed some other structures of this formula and put them higher, and DFT didn't calculate them, so one may still be lower."]}, "run_times": {"this_calculation": ["r²SCAN single point, 8 runs (8 atoms, 200 k-points): 17 to 29 s each on 4 vCPUs (AMD EPYC), summing to 3.4 min.", "r²SCAN DFPT permittivity and Born charges with their ground state (8 atoms, 200 k-points, 800-point k-mesh for the field's response in a reduced basis): 7.6 min on 16 vCPUs (AMD EPYC).", "r²SCAN DFPT permittivity and Born charges with their ground state (8 atoms, 800 k-points, 1,920-point k-mesh for the field's response in a reduced basis): 8.4 min on 32 vCPUs (AMD EPYC).", "The learned potential PET-OMAD, relaxation, and quasi-harmonic phonons in supercells (8-atom unit cell): 2.1 min on 4 vCPUs (AMD EPYC).", "r²SCAN single point with band energies, 7 runs (8 atoms): from 38 s (147 k-points, bands at 70 k-points) to 66 s (200 k-points, bands at 105 k-points) on 4 vCPUs (AMD EPYC), summing to 5.5 min.", "The learned potential PET-MAD, relaxation, and quasi-harmonic phonons in supercells (8-atom unit cell): 2.7 min on 4 vCPUs (AMD EPYC).", "Together these used 7.4 vCPU-hours."]}}